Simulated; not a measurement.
{"formula": "Y2MgPd2", "space_group": "P4/mbm", "property": "optical response and colour of a metal", "method": {"name": "r²SCAN", "program": "dft", "known_error": "In our tests on 21 metals, its reflectance near 633 nm missed the measured one by 4 percentage points in the median, but by 19 to 28 in copper, TiN and AuAl₂, and in an earlier test by 38 in VN."}, "notes": ["The spectrum is that of independent particles, without local fields or spin–orbit coupling. The free electrons' damping isn't calculated, but taken as 0.1 eV. The transitions between bands are smeared by 0.1 eV, and their lifetimes, which would smooth peaks and dips, are left out.", "A reflectance is a flat surface's at normal incidence, and the colour is that of its mirror reflection in daylight. They and ε are means over polarisations. The film is free-standing and has that mean ε, and the sunlight is AM1.5G. The sphere is far smaller than the wavelength, and a value for a range is a mean over photon energy. The dip is the lowest clear local minimum from 390 to 750 nm, and its place is only rough.", "The lowest plasmon is taken as the first energy at which ε₁ rises through zero with an ε₂ under 2, or under 5 if that zero is sharp. The strongest peak of energy loss can lie far higher. Over 8 eV ε₁ often grazes zero, so the plasmon can be many eV wide, and another zero could have counted. Its energy hasn't been tested against measurement."], "values": {"unscreened_plasma_energy_of_free_electrons_eV": 3.89, "least_unscreened_plasma_energy_over_polarisations_eV": 3.25, "polarisation_of_plasmon_and_onset": "across c", "lowest_plasmon_eV": 10.86, "interband_onset_eV": null, "reflectance_percent": {"450 nm": 47, "550 nm": 54, "633 nm": 56, "650 nm": 58}, "permittivity_at_633_nm": {"ε1": -5.3, "ε2": 12}, "dip_in_reflectance": {"wavelength_nm": 460, "reflectance_percent": 46}, "interband_ε2": {"0.5 eV": 78, "0.75 eV": 51, "1 eV": 45, "1.25 eV": 27, "1.5 eV": 18, "2 eV": 12, "3 eV": 11, "5 eV": 4.7}, "plasmonic_quality_−ε1/ε2_at_633_nm": 0.44, "colour_CIELAB": {"L*": 78, "a*": 0, "b*": 6, "C*": 6}, "sunlight_absorbed_by_an_opaque_piece_percent": 37, "daylight_through_a_10_nm_film_percent": 35, "width_of_hyperbolic_range_eV": 0.0, "absorption_of_a_small_sphere_in_water_um2_per_um3": {"400 to 700 nm": 23, "700 to 1350 nm": 5.4}, "mean_interband_ε2_from_800_to_2500_nm": 42}, "structure": {"cell": {"a": 7.67, "c": 3.784}, "sites": [["Y", "4g", 0.1694, 0.6694, 0], ["Mg", "2b", 0, 0, 0.5], ["Pd", "4h", 0.3687, 0.8687, 0.5]], "relaxed_in": "r²SCAN", "starting_structure": "a calculated one from the Materials Project"}, "ground_state": {"method": "r²SCAN", "program": "dft", "energy_above_hull_meV_per_atom": 2, "magnetic_order": "none"}, "notes_on_the_results": {"notes": ["The free electrons' plasma energy is 3.89 eV (4.2 across c and 3.2 along c). The plasmon is given for light polarised across c, where the crystal conducts best. With the transitions between bands, the lowest plasmon lies at 10.86 eV, where that polarisation's ε₁ rises through zero and ε₂, with the free electrons' part, is 0.97.", "For light polarised across c, the ε₂ of the transitions between bands is already over 1 at 0.3 eV, the lowest energy that is looked at, so no onset is given. A clear window, in which it stays under 1 just above the plasmon, is looked for only where the plasmon lies under 5 eV.", "At 633 nm, by axis, ε is −6.6 + 13i across c and −2.7 + 10i along c. Depending on the polarisation, it reflects 59% across c and 49% along c, a contrast of 11 points by the unrounded values.", "The absorption of a small sphere of it in water has no strong, clear peak between 0.5 and 5 eV, but rises to 95 μm² per μm³ by 5 eV. The sphere's plasmon needs ε₁ near −3.5 and a small ε₂.", "From 2.47 eV to 2.86 eV, ε₁ is negative for one polarisation and positive for another. But to count as hyperbolic it has to be larger in size than ε₂ in both, and no such range is 0.05 eV wide. Within that stretch it comes nearest at 2.64 eV, where ε is −2.8 + 9.0i across c and 3.0 + 11i along c."]}, "run_times": {"this_property": ["r²SCAN single point with independent-particle optics (10 atoms, 256 k-points, 173 bands, k·p interpolation between the k-points): 1.7 min on 4 vCPUs (AMD EPYC)."]}}